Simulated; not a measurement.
{"formula": "TlCrIrO6", "space_group": "P312", "property": "band gap", "method": {"name": "HSE06, without phonons or spin–orbit coupling", "program": "dft", "known_error": "In our tests HSE06 and r²SCAN disagreed on which magnets are half-metals, as on Co₂MnSi and Co₂FeSi, and we have no test of one spin's gap against measurement."}, "notes": ["HSE06 exaggerates a metal's splitting of the spins, and can make a half-metal of one that really has no such gap, or no moments.", "The calculation keeps the crystal's symmetry, so it could miss a gap that needs orbitals or charges to order, or atoms to pair.", "Spin–orbit coupling, which is left out, can open a gap in a partly filled 4d or 5d shell.", "The remaining notes are on the crystal's structure and ground state.", "Without a U, r²SCAN can turn an insulating oxide or halide with moments into a metal.", "The magnetic orders were compared without spin–orbit coupling, which is strong on Ir, and can change which is lowest.", "r²SCAN can give a metal moments that are too large, or that the real one lacks, and can choose the wrong order."], "structure": {"cell": {"a": 5.09, "c": 4.739}, "sites": [["Tl", "1a", 0, 0, 0], ["Cr", "1d", "1/3", "2/3", 0.5], ["Ir", "1f", "2/3", "1/3", 0.5], ["O", "6l", 0.3657, -0.0035, 0.7219]], "relaxed_in": "r²SCAN", "starting_structure": "a calculated one from the Alexandria database"}, "values": {"band_gap_eV": 0.0, "gap_of_one_spin_eV": 2.97}, "ground_state": {"method": "r²SCAN", "program": "dft", "energy_above_hull_meV_per_atom": 104, "band_gap_eV": 0.0, "band_gap_with_spin_orbit_eV": 0.0, "magnetic_order": "ferrimagnetic"}, "notes_on_the_results": {"notes": ["The valence and conduction bands overlap, by at least 0.13 eV.", "It is a half-metal in HSE06: the spin of the negative moments has a gap of 2.97 eV, with the Fermi level about 0.9 eV above the gap's lower edge.", "In r²SCAN it is a half-metal too."]}, "run_times": {"this_property": ["HSE06 single point with band energies, 2 runs (9 atoms, 150 k-points, bands at 15 k-points, spin-polarised): 1.9 to 2.0 min each on 16 vCPUs (Intel Xeon).", "PBEsol+U single point, 6 runs (9 atoms, 3×3×3 k-mesh, spin-polarised): 7 to 12 s each on 4 vCPUs (Intel Xeon), summing to 57 s.", "PBEsol+U search for the lowest filling of the orbitals (9 atoms, 3×3×3 k-mesh, spin-polarised, light settings): 9 s on 4 vCPUs (Intel Xeon).", "Together these used 67 vCPU-minutes."]}}